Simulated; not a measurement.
{"formula": "La3SnN2", "space_group": "Pmmn", "property": "Mössbauer parameters", "of": {"nucleus": "119Sn"}, "method": {"name": "r²SCAN+rVV10", "program": "dft", "known_error": "In our tests its isomer shifts missed 27 measured ones by 0.12 mm/s on average, and its splittings were typically a quarter off, and too large for tin(II)."}, "notes": ["The parameters are for atoms at rest. Velocities are for the γ ray of 23.87 keV. The splitting has the sign of eQVzz, for the excited level's tabulated quadrupole moment Q of −132 mb (Stone, IAEA, INDC(NDS)-0833, 2021).", "The isomer shift is against CaSnO₃ or SnO₂, from the density at the nucleus by a straight line that is fitted to the measured shifts of 27 sites. How well it ranks similar crystals hasn't been tested.", "Spin–orbit coupling is left out, which can move the gradients at and beside Sn. In our tests it moved some heavy elements' by next to nothing, and Bi's in Bi₂Se₃ by over half."], "values": {"sites": {"Sn": {"isomer_shift_mm_per_s": 2.08, "quadrupole_splitting_mm_per_s": -1.98, "Vzz_1e21_V_per_m2": 23.6, "asymmetry": 0.26, "Vzz_axis": "along a"}}}, "structure": {"origin_choice": 2, "cell": {"a": 4.149, "b": 12.764, "c": 5.634}, "sites": [["La", "2a", 0.25, 0.25, 0.2093], ["La", "4e", 0.25, 0.0242, 0.753], ["Sn", "2b", 0.25, 0.75, 0.3239], ["N", "4e", 0.25, 0.0624, 0.1623]], "relaxed_in": "r²SCAN+rVV10", "starting_structure": "a calculated one from the Alexandria database"}, "ground_state": {"method": "r²SCAN+rVV10", "program": "dft", "energy_above_hull_meV_per_atom": 48, "magnetic_order": "none"}, "notes_on_the_results": {"notes": ["By Löwdin's projections, Sn's valence shell holds 1.49 s and 3.08 p electrons, of which the p orbital along the axis of Vzz holds 0.84 electrons, and the two across it 1.12 each on average. These counts move charge from anions to cations, so they compare only between sites with like neighbours, and to about 0.03 electron. In our tests such counts followed large changes of a gradient, but not always those of about 10%. In a few test crystals an s electron was worth about +3.6 mm/s of shift, and a p electron −0.4."]}, "run_times": {"this_property": ["r²SCAN+rVV10 single point with electric field gradients, 2 runs (12 atoms): 12 s (294 k-points) and 17 s (648 k-points) on 16 vCPUs (AMD EPYC).", "r²SCAN+rVV10 single point (12 atoms, 294 k-points): 16 s on 16 vCPUs (AMD EPYC).", "Together these used 12 vCPU-minutes."]}}